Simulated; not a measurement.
{"formula": "Rb2PaU2Se6", "space_group": "C2/m", "property": "magnetic ordering temperature, exchange couplings and magnons", "method": {"name": "r²SCAN+rVV10 fit to collinear orders' energies, with a classical Monte Carlo", "program": "The DFT code and UppASD 6.0.2", "known_error": "Our tests had too few crystals with such spins to give its error."}, "notes": ["These values belong to the calculated collinear order, which may well not be the real one, and another order would have others.", "Because of the f moments of Pa and U, none of the figures below is given as a value.", "The Curie–Weiss temperature is much rougher than an ordering temperature, and can have the wrong sign where couplings compete.", "The remaining notes are on the crystal's structure and ground state.", "Few compounds of Pa have been made, so a missing competing phase is likelier than usual.", "A partly filled 5f shell has several states in r²SCAN, and a calculation can end in one that is up to 0.1 eV per atom above the lowest, with another gap and another ranking of the magnetic orders.", "The ground state's moments on protactinium and uranium are the spins alone, without the orbital moments that spin–orbit coupling brings. The real moments on protactinium and uranium, and their order, may be quite different, or they may vanish.", "r²SCAN puts the filled 5f levels of protactinium and uranium too high and the empty ones too low, so the real gap may be much wider than r²SCAN's.", "The ground state's two gaps alone don't show whether spin–orbit coupling has inverted the bands.", "With spin–orbit coupling a gap in r²SCAN+rVV10 is usually too narrow, unless the bands are inverted, so it needn't be nearer the real one than the gap without.", "r²SCAN+rVV10 can choose the wrong magnetic order, or give one to a crystal that really has none."], "caution": "Some of these results are doubtful; see the notes after them.", "structure": {"cell": {"a": 7.336, "b": 12.661, "c": 8.455, "beta": 106.87}, "sites": [["Rb", "4g", 0, 0.1683, 0], ["Pa", "2c", 0, 0, 0.5], ["U", "4h", 0, 0.334, 0.5], ["Se", "4i", 0.2593, 0, 0.301], ["Se", "8j", 0.2301, 0.1637, 0.6986]], "relaxed_in": "r²SCAN+rVV10", "starting_structure": "a calculated one from the Alexandria database"}, "values": {"curie_temperature_K": null}, "ground_state": {"method": "r²SCAN+rVV10", "program": "dft", "energy_above_hull_meV_per_atom": 17, "magnetic_order": "ferromagnetic", "kind_of_order_is_decided_in_this_method": false}, "notes_on_the_results": {"notes": ["Those differ slightly, which adds to the error of any difference between the runs, and can by itself fail a check.", "The couplings are from the energies of collinear orders, with the relaxed crystal held. 15 runs were made, in cells of up to 22 atoms, of which 1 is left out, for moments that changed their sizes or directions. The k-meshes have 24 to 48 points.", "They are fitted to E = −Σ J e·e over pairs of unit vectors, so a positive J favours parallel spins. There are 8 couplings, out to 8.4 Å, which take in those of longer bonds. Of the couplings, 2 are too small to tell from none, and taken as none. The fit has no separate term for 7 bonds within that reach, the shortest at 7.34 Å, so their couplings are either missing or taken in by others. The fit misses the energies by 0.06 meV per spin, where those energies span 34 meV per spin. The spins are Pa 1.0 and U 3.0 μB, by the orders' net moments. Spin–orbit coupling is left out, and the functional describes the f moments of Pa and U badly, so what follows may be far from the truth.", "The chief couplings in meV, each with the first atom's number of such neighbours: U–U +13.6 (1 at 4.20 Å), +9.7 (2 at 4.24 Å), +1.0 (4 at 7.32 Å); Pa–U +5.7 (4 at 4.23 Å), +5.3 (2 at 4.23 Å); Pa–Pa +0.7 (4 at 7.32 Å).", "All of one atom's couplings add up to: Pa +36.0, U +53.5 meV.", "In the model this order is stable against every small turn, so no spiral, canting or other order lies lower.", "In a classical Monte Carlo (UppASD) it orders at 92 K, against 189 K in mean field. In one direction its order has next to no stiffness, since its layers or chains are hardly coupled or since couplings cancel, and a lone layer or chain of such spins never quite orders. So the Monte Carlo's figure is only an estimate: the temperature at which the order spreads across the finite sample that was simulated, or across one of its layers. Whether and where the real crystal orders would depend on its anisotropy and on quantum fluctuations, which are left out. The Curie–Weiss temperature is +176 K for these classical spins.", "Magnons, by UppASD's linear spin-wave theory without anisotropy: their band is 80 meV wide, and some spins twist almost freely, at least in one direction, so no stiffness is given for the long waves.", "With the same couplings, quantum spins that all had one S would have mean-field and Curie–Weiss temperatures (S + 1)/S times as large as these classical ones. But the model's moments differ in size, and if the real spins do too, no such factor holds.", "The remaining notes are on the crystal's structure and ground state.", "The magnetic order is undecided, since the lowest states are too close to rank with confidence.", "The gap depends on the order: in r²SCAN+rVV10 and on the same k-points, another state, with opposed spins and no net moment, has a gap that is 0.07 eV wider."]}, "run_times": {"this_property": ["r²SCAN+rVV10 single point, 12 runs (spin-polarised): from 74 s (11 atoms, 48 k-points) to 4.8 min (22 atoms, 30 k-points) on 16 vCPUs, summing to 29 min.", "r²SCAN+rVV10 single point, 3 runs (22 atoms, 32 k-points, spin-polarised): 24 to 86 s each on 16 vCPUs, summing to 2.9 min.", "UppASD, classical Heisenberg Monte Carlo temperature scan with the model's ground state and spin waves (3 spins and 15 couplings per cell, supercells of some thousands of spins): 48 s on 16 vCPUs (AMD EPYC).", "Together these used 8.6 vCPU-hours."]}}